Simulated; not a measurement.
{"formula": "Zr2Te3Se", "space_group": "P-3m1", "property": "band gap", "method": {"name": "HSE06, without phonons or spin–orbit coupling, but for the values that name the coupling", "program": "dft", "known_error": "In our tests HSE06 closed several narrow gaps, of up to 0.3 eV, and an optical one of 0.75 eV. A zero can also be false where the real crystal has a lower symmetry."}, "notes": ["The calculation keeps the crystal's symmetry, so it could miss a gap that needs orbitals or charges to order, or atoms to pair."], "structure": {"cell": {"a": 7.862, "c": 6.689}, "sites": [["Zr", "1a", 0, 0, 0], ["Zr", "3e", 0.5, 0, 0], ["Te", "6i", 0.1667, 0.8333, 0.2697], ["Se", "2d", "1/3", "2/3", 0.7789]], "relaxed_in": "r²SCAN+rVV10", "starting_structure": "a calculated one from the Alexandria database"}, "values": {"band_gap_eV": 0.0, "band_gap_with_spin_orbit_eV": 0.0}, "ground_state": {"method": "r²SCAN+rVV10", "program": "dft", "energy_above_hull_meV_per_atom": 10, "band_gap_eV": 0.0, "band_gap_with_spin_orbit_eV": 0.0, "magnetic_order": "none"}, "notes_on_the_results": {"notes": ["The valence and conduction bands overlap, by at least 0.14 eV.", "When HSE06 is made self-consistent with spin–orbit coupling, any gap is still under 0.05 eV.", "The remaining notes are on the crystal's structure and ground state.", "Spin–orbit coupling takes the ground state's density of states at the Fermi level from 0.12 to 0.17 per eV per atom."]}, "run_times": {"this_property": ["HSE06 single point with band energies (12 atoms, 48 k-points, bands at 2 k-points): 39 s on 16 vCPUs (AMD EPYC).", "HSE06+SOC single point (12 atoms, 48 k-points): 1.9 min on 32 vCPUs (AMD EPYC).", "Together these used 71 vCPU-minutes."]}}